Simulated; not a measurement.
{"formula": "La2Ir2O7", "space_group": "Fd-3m", "property": "magnetic ground state among collinear orders", "method": {"name": "r²SCAN", "program": "The DFT code, and the DFT code for spin–orbit coupling, in r²SCAN's locally collinear form", "known_error": "On oxides and halides that come out as metals without a U in our tests, it told rightly whether a magnet has a net moment or is an antiferromagnet in 25 of 44, and gave moments to 32 of 38 that have no magnetic order. Its competing phases and elements may have used one too. Put on one zero, their energies agreed within 0.13 meV per atom in nine of ten, but about one magnetic run in fifty ended in another state."}, "notes": ["The moments are spins alone, and a site's is that within a sphere whose radius is about 0.4 of its atom's shortest bond. That holds only a third to three quarters of a 4d or 5d ion's spin.", "A label such as O2 counts that element's sites, in the structure's order.", "The values with spin–orbit coupling rest on a further run, with no atom moved and the spins started along c. All the others leave it out.", "Without a U, r²SCAN can turn an insulating oxide or halide with moments into a metal.", "r²SCAN can give a metal moments that are too large, or that the real one lacks, and can choose the wrong order."], "caution": "Some of these results are doubtful; see the notes after them.", "structure": {"origin_choice": 2, "cell": {"a": 10.495}, "sites": [["La", "16c", 0, 0, 0], ["Ir", "16d", 0.5, 0.5, 0.5], ["O", "8a", 0.125, 0.125, 0.125], ["O", "48f", 0.4214, 0.125, 0.125]], "relaxed_in": "r²SCAN", "starting_structure": "a calculated one from the Alexandria database"}, "values": {"magnetic_order": "antiferromagnetic", "kind_of_order_is_decided_in_this_method": false, "net_moment_μB_per_formula_unit": 0.0, "site_moments_μB": {"Ir": [0.35, -0.35], "O2": [0.08, -0.08, 0.0]}, "with_spin_orbit": {"sizes_of_spin_moments_μB": {"Ir": 0.0}}, "without_it_on_the_same_k_points": {"sizes_of_spin_moments_μB": {"Ir": 0.36}}, "list_of_orders": [{"order": "the ground state's order (spins opposed in 1/3 of the Ir–Ir pairs at 3.71 Å)", "energy_meV_per_magnetic_atom": -2.6}, {"order": "parallel spins (0.5 μB on Ir)", "energy_meV_per_magnetic_atom": 0}, {"order": "parallel spins", "energy_meV_per_magnetic_atom": 0.7}, {"order": "spins opposed in 2/3 of the Ir–Ir pairs at 3.71 Å", "energy_meV_per_magnetic_atom": 1.8}]}, "ground_state": {"method": "r²SCAN", "program": "The DFT code, and the DFT code for spin–orbit coupling, in r²SCAN's locally collinear form", "energy_above_hull_meV_per_atom": 22}, "notes_on_the_results": {"notes": ["By their coarse meshes of k-points, the list's energies can be several meV off.", "The magnetic order is undecided, since the lowest states are too close to rank with confidence. One of them has a net moment of 1.4 μB per formula unit, and the values are for another. Spins are opposed in 1/3 of the Ir–Ir pairs at 3.71 Å. The spins form (100) layers 2.6 Å apart, two up and two down.", "This is the lowest state found from six collinear starts. The list's distances and energies, per Ir, are from rougher runs with fewer k-points, on the structure relaxed from parallel spins. With the two compared states relaxed and with the full k-points, this state lies 3.1 meV per Ir below parallel spins. The list leaves out the state without moments, which lies at +10.1.", "The moments vanish in a run with spin–orbit coupling, so the magnetic order that is given may exist only without it.", "The run with the coupling was started afresh, and also from larger moments. The starts ended within 0.1 meV per atom of each other, and the first is given.", "With spin–orbit coupling, Ir's spin density can point many ways within each atom, and r²SCAN has no unique form for that. The run with it takes the locally collinear form, which follows the spin's direction at each point. The gap and Ir's spin can depend strongly on that choice, and on the code. The projected form, which is the DFT code's default and takes only the spin along one axis, tends to give narrower gaps, and the multicollinear form wider ones. None is known to be the most accurate.", "The integral of the spin density's size, whatever its direction, is 0.00 μB per formula unit with the coupling and 1.40 without it."]}}